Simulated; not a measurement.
{"formula": "K3AgCu2Cl8", "space_group": "P-3m1", "property": "band gap", "method": {"name": "HSE06, without phonons or spin–orbit coupling", "program": "dft", "known_error": "In our tests HSE06 left no gap in two magnets that are measured to have one of about 1 eV or more."}, "notes": ["The calculation keeps the crystal's symmetry, so it could miss a gap that needs orbitals or charges to order, or atoms to pair.", "The remaining notes are on the crystal's structure and ground state.", "r²SCAN binds monovalent Cu in halides too weakly against divalent Cu and the metal, by 0.3 to 0.5 eV for each Cu atom in our tests against measurement. So it makes the real CuCl, CuBr and CuI unstable, and halides with less Cu too stable.", "Without a U, r²SCAN+rVV10 can turn an insulating oxide or halide with moments into a metal.", "r²SCAN+rVV10 can give a metal moments that are too large, or that the real one lacks, and can choose the wrong order."], "caution": "The crystal's structure or ground state is in some doubt; see the notes after the results.", "values": {"band_gap_eV": 0.0, "sizes_of_the_largest_moments_within_atomic_spheres_μB": {"Cu": 0.44}}, "structure": {"cell": {"a": 6.906, "c": 8.825}, "sites": [["K", "1a", 0, 0, 0], ["K", "2d", "1/3", "2/3", 0.3922], ["Ag", "1b", 0, 0, 0.5], ["Cu", "2d", "1/3", "2/3", 0.8119], ["Cl", "2d", "1/3", "2/3", 0.0566], ["Cl", "6i", 0.1679, 0.8321, 0.6859]], "relaxed_in": "r²SCAN+rVV10", "starting_structure": "a calculated one from the Alexandria database"}, "ground_state": {"method": "r²SCAN+rVV10", "program": "dft", "energy_above_hull_meV_per_atom": 66, "band_gap_eV": 0.0, "magnetic_order": "antiferromagnetic"}, "notes_on_the_results": {"notes": ["The remaining notes are on the crystal's structure and ground state.", "The Ag ions lie on a symmetry axis and, by a rough count from the net moment, may have their d level partly filled, and no run started from a Jahn–Teller distortion that alternates from ion to ion. So r²SCAN+rVV10 could have missed a gap that needs such a distortion, or an order of the orbitals or charges.", "The ground state's Fermi level lies about 0.2 eV below a gap of about 3.3 eV, with 4 holes between them for every 28 atoms."]}, "run_times": {"this_property": ["HSE06 single point with band energies (28 atoms, 36 k-points, bands at 4 k-points, spin-polarised): 14 min on 32 vCPUs (Intel Xeon).", "PBEsol+U single point (28 atoms, 9 k-points, spin-polarised): 37 s on 4 vCPUs (Intel Xeon).", "HSE06 single point (28 atoms, 36 k-points, spin-polarised): 8.5 min on 32 vCPUs (Intel Xeon).", "Together these used 12 vCPU-hours."]}}